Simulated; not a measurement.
{"formula": "Na2Zn2O3", "space_group": "P4_32_12", "property": "band gap", "method": {"name": "HSE06, without phonons or spin–orbit coupling, but for the values that name the coupling", "program": "dft", "known_error": "In our tests on 31 oxides and halides of Zn, Cd, Ga, In, Ge, Sn or Sb, HSE06's gap was nearly always narrower than the measured one, by 0.55 eV on average."}, "structure": {"cell": {"a": 6.16, "c": 9.347}, "sites": [["Na", "8b", 0.0332, 0.2442, 0.3544], ["Zn", "8b", 0.0438, 0.2453, 0.8858], ["O", "4a", 0.6769, 0.6769, 0], ["O", "8b", 0.0122, 0.7419, 0.594]], "relaxed_in": "r²SCAN", "starting_structure": "a calculated one from the Materials Project"}, "values": {"band_gap_eV": 2.94, "gap_type": "direct", "valence_top_at": "Γ", "conduction_bottom_at": "Γ", "least_direct_gap_eV": 2.94, "band_gap_with_spin_orbit_eV": 2.94}, "ground_state": {"method": "r²SCAN", "program": "dft", "energy_above_hull_meV_per_atom": 0, "band_gap_eV": 1.8, "magnetic_order": "none"}, "notes_on_the_results": {"notes": ["Spin–orbit coupling doesn't change the gap in r²SCAN on this structure, and so is taken not to change HSE06's."]}, "run_times": {"this_property": ["HSE06 single point with band energies (28 atoms, 32 k-points, bands at 1 k-point): 69 s on 16 vCPUs (AMD EPYC).", "r²SCAN+SOC single point with band energies (28 atoms, 36 k-points, with a search for the band edges over many further k-points): 1.7 min on 16 vCPUs (AMD EPYC).", "Together these used 45 vCPU-minutes.", "Of these, the runs added for a study of the band edges with spin–orbit coupling (methods run: r²SCAN+SOC) used 27 vCPU-minutes.", "A calculation may also rest on runs that weren't added for it."]}}